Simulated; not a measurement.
{"formula": "Ba2NdSbO6", "space_group": "Fm-3m", "property": "band gap under pressure", "method": {"name": "r²SCAN, from cells of slightly less and more volume with the shape and atoms relaxed, at 0 K", "program": "our DFT code", "known_error": "In our tests of r²SCAN on nine mostly stiff crystals without moments, the gap's dE/d ln V was on average 1.0 eV from the measured one and its dE/dP 7 meV per GPa, though a soft crystal's error per GPa can be many times that; none of those tests used our PAW files with 4f in the core."}, "notes": ["With 4f held in the core, the band edges are those of the other electrons, and the real crystal may have a 4f level between them.", "The slopes leave out spin–orbit coupling, which can change them.", "The remaining notes are on the crystal's structure and ground state.", "Nd is calculated as trivalent, with its 4f electrons held in the core, so their moment and levels are left out. Its PAW file is pslibrary's, regenerated with an added f projector that was set by agreement with VASP.", "The gap in r²SCAN is usually too narrow, but the 4f levels that are left out, above all Pr's and Tb's, can really lie inside a wide gap, and make the real one narrower still.", "The ground state's values with spin–orbit coupling are our DFT code's without it, plus the changes that VASP finds in r²SCAN, since our DFT code can't add it with our PAW files that hold 4f electrons in the core."], "caution": "The crystal's structure or ground state is in some doubt; see the notes after the results.", "structure": {"cell": {"a": 8.6}, "sites": [["Ba", "8c", 0.25, 0.25, 0.25], ["Nd", "4a", 0, 0, 0], ["Sb", "4b", 0.5, 0.5, 0.5], ["O", "24e", 0.2688, 0, 0]], "relaxed_in": "r²SCAN", "starting_structure": "a calculated one from the Materials Project"}, "values": {"gap_slope_with_pressure_meV_per_GPa": 81.4, "gap_slope_with_log_volume_eV": -11.2, "least_direct_gap_slope_with_log_volume_eV": -11.2, "hydrostatic_bulk_modulus_GPa": 137}, "ground_state": {"method": "r²SCAN", "program": "our DFT code", "energy_above_hull_meV_per_atom": 5, "band_gap_eV": 4.81, "band_gap_with_spin_orbit_eV": 4.8, "magnetic_order_without_4f_moments": "none"}, "notes_on_the_results": {"notes": ["With 2% less and more volume (steps of 0.02 in ln V), and the shape and atoms relaxed, the pressure changes by +2.87 and −2.62 GPa, which is a bulk modulus of 137 GPa.", "The r²SCAN gap changes by +227 meV when squeezed and by −221 meV when stretched, so dE/d ln V is −11.18 eV and dE/dP is 81.4 meV per GPa.", "The gap stays direct, so the least direct gap has nearly the same slope.", "The remaining notes are on the crystal's structure and ground state.", "The crystal lies 5 meV per atom above another structure of this formula, one from the Materials Project in space group R-3."]}, "run_times": {"this_property": ["Our DFT code, r²SCAN relaxation in a fixed cell, 3 runs (10 atoms, 6×6×6 k-mesh): from 14 s (2 steps) to 16 s (3 steps) on 4 vCPUs (AMD EPYC), summing to 45 s.", "Our DFT code, r²SCAN single point with band energies, 3 runs (10 atoms, 4×4×4 k-mesh, bands at 22 k-points): 10 s each on 4 vCPUs (AMD EPYC), summing to 30 s.", "Together these used 5.0 vCPU-minutes."]}}